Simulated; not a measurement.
{"formula": "Mn4P6N12S", "space_group": "I-43m", "property": "electric field gradients and quadrupole couplings", "method": {"name": "r²SCAN", "program": "dft", "known_error": "In our tests on 74 crystals, none a known magnet or with a U, 83 quadrupole couplings lay typically 10% from the measured ones, but small ones can be far off, and in four salts with nearly degenerate d orbitals Fe's Mössbauer splittings were mostly 1.6 to 3 times too large."}, "notes": ["The gradients are for atoms at rest. Vzz is the tensor's principal value of largest size. A coupling is the size of eQVzz/h, for the isotope's tabulated quadrupole moment Q (Stone, IAEA, INDC(NDS)-0833, 2021).", "The gradients are those of the magnetic state, whose order, uneven filling of the orbitals or slight distortion can give a site a gradient or an asymmetry that the structure's symmetry forbids. Where it makes a site's atoms differ, the largest is given. An NQR line leaves out the hyperfine field of that order, which would split it.", "The remaining notes are on the crystal's structure and ground state.", "r²SCAN can choose the wrong magnetic order, or give one to a crystal that really has none."], "caution": "The crystal's structure or ground state is in some doubt; see the notes after the results.", "structure": {"cell": {"a": 8.31}, "sites": [["Mn", "8c", 0.1669, 0.1669, 0.1669], ["P", "12d", 0.25, 0.5, 0], ["N", "24g", 0.1424, 0.1424, 0.4182], ["S", "2a", 0, 0, 0]], "relaxed_in": "r²SCAN", "starting_structure": "a guess, made by putting other elements into another crystal's structure, and relaxing or resizing it with learned potentials"}, "values": {"sites": {"Mn": {"Vzz_1e21_V_per_m2": -2.6, "asymmetry": 0.03, "Vzz_axis": "along ⟨111⟩", "isotope": "55Mn", "quadrupole_coupling_size_MHz": 20.8, "highest_NQR_line_MHz": 6.23}, "P": {"Vzz_1e21_V_per_m2": -0.99, "asymmetry": 0.02}, "N": {"Vzz_1e21_V_per_m2": 5.4, "asymmetry": 0.8, "isotope": "14N", "quadrupole_coupling_size_MHz": 2.67, "highest_NQR_line_MHz": 2.54}, "S": {"Vzz_1e21_V_per_m2": 0.157, "asymmetry": 0.0, "isotope": "33S", "quadrupole_coupling_size_MHz": 0.263, "highest_NQR_line_MHz": 0.131}}}, "ground_state": {"method": "r²SCAN", "program": "dft", "energy_above_hull_meV_per_atom": 0, "magnetic_order": "antiferromagnetic"}, "notes_on_the_results": {"notes": ["Among the atoms of Mn, Vzz lies along 4 different directions.", "By Löwdin's projections, Mn's d orbitals hold 5.30 electrons, and dxy + dx²−y² − (dxz + dyz)/2 − dz² is −0.05, with z along the axis of Vzz. These counts move charge from anions to cations, so they compare only between sites with like neighbours, and to about 0.03 electron. A positive imbalance makes Vzz more positive, but uneven p orbitals, which aren't counted, often outweigh it.", "The remaining notes are on the crystal's structure and ground state.", "Without a U, the gap in r²SCAN of a compound with moments on an open d shell can be several times too narrow."]}, "run_times": {"this_property": ["r²SCAN single point with electric field gradients (23 atoms, 192 k-points, spin-polarised): 40 s on 16 vCPUs (AMD EPYC).", "r²SCAN single point (23 atoms, 192 k-points, spin-polarised): 51 s on 16 vCPUs (AMD EPYC).", "Together these used 24 vCPU-minutes."]}}